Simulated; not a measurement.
{"formula": "Sr2RhCu2", "space_group": "Immm", "property": "plasma frequency and Fermi velocity", "method": {"name": "r²SCAN", "program": "The DFT code and BoltzTraP2 26.3.1", "known_error": "In our tests on 28 metals, its plasma frequencies missed the measured ones by 13% in the median and were mostly too high, most of all in the magnets Fe and FeSn, at 1.7 and 2.6 times the measured."}, "notes": ["BoltzTraP2 interpolated the bands from 795 irreducible k-points. The sums over the Fermi surface are at 300 K, without spin–orbit coupling. The plasma frequency is Drude's, unscreened. All electrons are taken to have one mean free path λ, which isn't calculated. Correlations that make electrons heavier are left out."], "structure": {"cell": {"a": 4.602, "b": 5.068, "c": 9.459}, "sites": [["Sr", "4i", 0, 0, 0.3123], ["Rh", "2b", 0, 0.5, 0.5], ["Cu", "4g", 0, 0.2422, 0]], "relaxed_in": "r²SCAN", "starting_structure": "a calculated one from the Alexandria database"}, "values": {"plasma_frequency_eV": 3.94, "rms_fermi_velocity_1e5_m_per_s": 5.55, "resistivity_times_mean_free_path_1e-16_ohm_m2": 18.3, "lowest_plasma_frequency_eV": 2.68, "highest_plasma_frequency_eV": 5.28, "resistivity_times_mean_free_path_along_best_axis_1e-16_ohm_m2": 10.7, "resistivity_times_mean_free_path_along_worst_axis_1e-16_ohm_m2": 35.9}, "ground_state": {"method": "r²SCAN", "program": "dft", "energy_above_hull_meV_per_atom": 47, "magnetic_order": "none"}, "notes_on_the_results": {"notes": ["The plasma frequency is 5.28 eV along a, 3.37 along b and 2.68 along c, with a root mean square of 3.94. On their own k-mesh, these sums have 0.42 states per eV and atom at the Fermi level.", "The resistivity times λ is 10.7 × 10⁻¹⁶ Ω m² along a, 23.7 along b and 35.9 along c, with a harmonic mean of 18.3."]}, "run_times": {"this_property": ["r²SCAN single point with band energies, 4 runs (5 atoms, 432 k-points): from 18 s (bands at 129 k-points) to 30 s (bands at 320 k-points) on 4 vCPUs (AMD EPYC), summing to 1.7 min.", "r²SCAN single point with band energies (5 atoms, 432 k-points, bands at 795 k-points): 12 s on 16 vCPUs (AMD EPYC).", "BoltzTraP2, band interpolation and Boltzmann transport, 3 runs (5 atoms, 3 bands): from 6 s (129 irreducible k-points) to 9 s (795 irreducible k-points) on 4 vCPUs (AMD EPYC), summing to 21 s.", "Together these used 11 vCPU-minutes."]}}